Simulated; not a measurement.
{"formula": "LaYMg2Ag4", "space_group": "R-3m", "property": "optical response and colour of a metal", "method": {"name": "r²SCAN", "program": "dft", "known_error": "In our tests on 21 metals, its reflectance near 633 nm missed the measured one by 4 percentage points in the median, but by 19 to 28 in copper, TiN and AuAl₂, and in an earlier test by 38 in VN."}, "notes": ["The spectrum is that of independent particles, without local fields or spin–orbit coupling. The free electrons' damping isn't calculated, but taken as 0.1 eV. The transitions between bands are smeared by 0.1 eV, and their lifetimes, which would smooth peaks and dips, are left out.", "A reflectance is a flat surface's at normal incidence, and the colour is that of its mirror reflection in daylight. They and ε are means over polarisations. The film is free-standing and has that mean ε, and the sunlight is AM1.5G. The sphere is far smaller than the wavelength, and a value for a range is a mean over photon energy.", "r²SCAN puts the filled d bands of Ag too high, so any transitions from them begin too low, in a true metal by some tenths of an eV. r²SCAN misplaces the f levels of La, so the transitions from or to them are unreliable.", "The lowest plasmon is taken as the first energy at which ε₁ rises through zero with an ε₂ under 2, or under 5 if that zero is sharp. The strongest peak of energy loss can lie far higher. Over 8 eV ε₁ often grazes zero, so the plasmon can be many eV wide, and another zero could have counted. Its energy hasn't been tested against measurement."], "structure": {"cell": {"a": 4.859, "c": 26.501}, "sites": [["La", "3a", 0, 0, 0], ["Y", "3b", 0, 0, 0.5], ["Mg", "6c", 0, 0, 0.2443], ["Ag", "6c", 0, 0, 0.1199], ["Ag", "6c", 0, 0, 0.39]], "relaxed_in": "r²SCAN", "starting_structure": "a calculated one from the Alexandria database"}, "values": {"unscreened_plasma_energy_of_free_electrons_eV": 4.59, "least_unscreened_plasma_energy_over_polarisations_eV": 3.89, "polarisation_of_plasmon_and_onset": "across c", "lowest_plasmon_eV": 10.79, "interband_onset_eV": null, "reflectance_percent": {"450 nm": 47, "550 nm": 55, "633 nm": 59, "650 nm": 60}, "permittivity_at_633_nm": {"ε1": -6.2, "ε2": 12}, "interband_ε2": {"0.5 eV": 49, "0.75 eV": 24, "1 eV": 19, "1.25 eV": 16, "1.5 eV": 16, "2 eV": 11, "3 eV": 6.9, "5 eV": 6.8}, "plasmonic_quality_−ε1/ε2_at_633_nm": 0.53, "colour_CIELAB": {"L*": 79, "a*": 2, "b*": 7, "C*": 8}, "sunlight_absorbed_by_an_opaque_piece_percent": 37, "daylight_through_a_10_nm_film_percent": 39, "width_of_hyperbolic_range_eV": 0.0, "absorption_of_a_small_sphere_in_water_um2_per_um3": {"400 to 700 nm": 30, "700 to 1350 nm": 6.6}, "mean_interband_ε2_from_800_to_2500_nm": 22}, "ground_state": {"method": "r²SCAN", "program": "dft", "energy_above_hull_meV_per_atom": 16, "magnetic_order": "none"}, "notes_on_the_results": {"notes": ["The free electrons' plasma energy is 4.59 eV (4.9 across c and 3.9 along c). The plasmon is given for light polarised across c, where the crystal conducts best. That polarisation's ε₁ first rises through zero at 3.79 eV, but with an ε₂ of 4.7 that is too damped to count as a plasmon. With such a loss a zero counts only if its width is under a fifth of its energy, and this one's width is 2.48 eV. The lowest zero that is sharp, or has little loss, is the plasmon at 10.79 eV.", "Up to 8 eV, the mean ε₂ of the transitions between bands has a local peak of 6.9 at 5.1 eV. For light polarised across c, the ε₂ of the transitions between bands is already over 1 at 0.3 eV, the lowest energy that is looked at, so no onset is given. A clear window, in which it stays under 1 just above the plasmon, is looked for only where the plasmon lies under 5 eV.", "At 633 nm, depending on the polarisation, it reflects 62% across c and 55% along c, a contrast of 7 points.", "The absorption of a small sphere of it in water has no strong, clear peak between 0.5 and 5 eV, but rises to 63 μm² per μm³ by 5 eV. The sphere's plasmon needs ε₁ near −3.5 and a small ε₂.", "From 3.79 eV to 4.49 eV, ε₁ is negative for one polarisation and positive for another, and that is the widest of several such stretches. But to count as hyperbolic it has to be larger in size than ε₂ in both, and no such range is 0.05 eV wide. Within that stretch it comes nearest at 4.27 eV, where ε is 1.7 + 5.3i across c and −1.6 + 4.7i along c."]}, "run_times": {"this_property": ["r²SCAN single point with independent-particle optics (8 atoms, 392 k-points, 129 bands, k·p interpolation between the k-points): 80 s on 4 vCPUs (AMD EPYC)."]}}